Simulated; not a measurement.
{"formula": "Pt3CuZn6", "space_group": "P2_1/m", "property": "orbital make-up of the electronic states", "method": {"name": "r²SCAN, with Löwdin's projections of the states", "program": "our DFT code", "known_error": "In our tests on 61 crystals, our DFT code and VASP agreed within 0.05 eV on a centre and 1 point on a share nine times in ten, but another choice of orbitals often changes a share by 10 to 60% of itself, and typically moves a centre by 0.1 eV, or by 0.3 for an early metal's d and 0.7 for a metal's p."}, "notes": ["Our DFT code projects the states on free atoms' orbitals, made orthogonal by Löwdin's method, and our own script averages over energy, so counts and shares are approximate.", "A shell's centre is the mean energy of the middle 80% of its filled states, over all its element's atoms, and its marks are the means around their 10% and 90% points. Its count includes its share of the bonds, so a formally empty shell has one too.", "In our tests against measurement (in arXiv:1505.05245 and arXiv:2007.11150), r²SCAN put the d states of Zn and Cd 1.6 to 3.2 eV too high.", "Energies are from the Fermi level, and states are counted down to −12 eV, or −17 for Zn 3d. A shell may have gaps between its marks, so its centre is a mean and needn't be a level. Weight in a distant band can pull a mark far out, and the centre too.", "Densities of states are of both spins, and are converged to about 5%, except beside narrow peaks and in dips. Those at the Fermi level are averaged over about 0.1 eV, so beside a steep edge they take in its tail.", "These states are calculated without spin–orbit coupling, which would split Pt 5d."], "caution": "Some of these results are doubtful; see the notes after them.", "values": {"filled_shells": {"Pt 5d": {"electrons_per_atom": 9.4, "centre_eV": -3.56, "lower_mark_eV": -6.2, "upper_mark_eV": -1.8}, "Cu 3d": {"electrons_per_atom": 9.8, "centre_eV": -3.22, "lower_mark_eV": -4.5, "upper_mark_eV": -2.3}, "Zn 3d": {"electrons_per_atom": 10.0, "centre_eV": -7.7, "lower_mark_eV": -8.3, "upper_mark_eV": -6.9}}, "states_at_the_fermi_level_per_eV_per_atom": 0.27, "mean_states_per_eV_per_atom_in_ranges_from_the_fermi_level": {"−1.5 to 0 eV": 0.32, "−0.3 to 0 eV": 0.29, "0 to 0.3 eV": 0.27, "0 to 1.5 eV": 0.27}, "shares_at_the_fermi_level_percent": {"Pt 5d": 25, "Cu 3d": 4, "Zn 3d": 2, "the rest": 69}, "states_at_the_fermi_level_per_eV_per_atom_of_its_element": {"Pt 5d": 0.23, "Cu 3d": 0.097, "Zn 3d": 0.008}}, "structure": {"cell": {"a": 7.167, "b": 4.406, "c": 9.319, "beta": 109.81}, "sites": [["Pt", "2e", 0.0796, 0.25, 0.2261], ["Pt", "2e", 0.3039, 0.25, 0.0254], ["Pt", "2e", 0.6782, 0.25, 0.6223], ["Cu", "2e", 0.8958, 0.25, 0.4329], ["Zn", "2e", 0.0852, 0.25, 0.7194], ["Zn", "2e", 0.2797, 0.25, 0.5256], ["Zn", "2e", 0.489, 0.25, 0.3284], ["Zn", "2e", 0.5016, 0.25, 0.8329], ["Zn", "2e", 0.6992, 0.25, 0.1379], ["Zn", "2e", 0.899, 0.25, 0.9262]], "relaxed_in": "r²SCAN", "starting_structure": "a calculated one from the Alexandria database"}, "ground_state": {"method": "r²SCAN", "program": "our DFT code", "energy_above_hull_meV_per_atom": 52, "magnetic_order": "none"}, "notes_on_the_results": {"notes": ["Within 1.5 eV of the Fermi level the density of states, per eV and atom and averaged over about 0.1 eV, is highest (0.44) at the lower end of that range. Within 1.5 eV of the Fermi level it is lowest (0.25) at +1.20 eV.", "The rest of the states lies in shells that aren't named, such as most elements' outer s, or in no orbital, as between the atoms. At the Fermi level it is so large that the named shells are a poor description. Most metals' empty p shells aren't projected on, so their neighbours' counts and shares take in part of that weight."]}, "run_times": {"this_property": ["Our DFT code, r²SCAN single point with density of states (20 atoms, 192 k-points, 1,200-point k-mesh for the density of states): 3.1 min on 16 vCPUs (Intel Xeon)."]}}